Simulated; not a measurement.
{"series": "CH3CH(CH)NC(CH3)NCH(CH3)CH3*, on the clean faces of conductors", "what_changes": "the face", "about": "These values are gathered from the members' own records, and the series may have further members that aren't given here. A pair of members is compared in the methods that have both. The methods disagree on it if two put it in opposite orders, each by more than any stated margin, and it's otherwise too close to tell if one is within that margin. Signs are counted likewise. A percentage is null where the mean size is within the margin. Agreement between methods doesn't show that they're right.", "quantities": [{"quantity": "the energy of 8 CH4(g) + 2 NH3(g) → CH3CH(CH)NC(CH3)NCH(CH3)CH3* + 11.5 H2(g), in eV", "methods_and_checks": ["Plane-wave PAW DFT. rev-vdW-DF2 made the structures and vibrations, from starts that learned potentials proposed, and r²SCAN+rVV10, optB88-vdW and RPBE are single points on those structures. optB88-vdW is close kin to rev-vdW-DF2, so their agreement shows little, and RPBE has no dispersion, so it binds large fragments too weakly. A star marks what is adsorbed. Each fragment is alone in its cell on a clean face, where a film that grows is crowded and rough. Energies are electronic, with no zero-point energy unless they say so. Against 9 binding energies of H, O and small molecules on Ru, Rh and Ir, derived from measurements, the mean absolute error was 0.33 eV (29% of the mean size) in rev-vdW-DF2, 0.49 (43%) in r²SCAN+rVV10, 0.33 (29%) in optB88-vdW and 0.29 (25%) in RPBE. In rev-vdW-DF2, all of them were too strong. RPBE's error is mostly that of NH₃ and two alkanes, which it binds too weakly or not at all. In rev-vdW-DF2, 7 differences between them of over 0.2 eV (0.61 on average) were 25% off, and 100% had the right sign. So rev-vdW-DF2 missed our pass mark (0.2 eV and 25%, with differences under 50% off and 85% right in sign). Trends between faces are barely tested. No measured case had a halogen, a precursor or a large ligand, or was on Mo or a compound."], "members": [{"member": "Co(0001)", "rev-vdW-DF2": 6.21, "r²SCAN+rVV10": 7.05, "optB88-vdW": 6.12, "RPBE": 10.06}, {"member": "CoAl(110)", "note": "It had the program's warning on its electronic state: unconfirmed nonmagnetic state.", "rev-vdW-DF2": 5.7, "r²SCAN+rVV10": 6.4, "optB88-vdW": 5.64, "RPBE": 9.49}], "agreement": {"margin": 0.05, "all methods but RPBE": {"on_each_member's_sign": {"agree": 2, "disagree": 0}, "on_each_pair's_order": {"agree": 1, "disagree": 0}}, "all methods": {"on_each_member's_sign": {"agree": 2, "disagree": 0}, "on_each_pair's_order": {"agree": 1, "disagree": 0}}, "r²SCAN+rVV10 against rev-vdW-DF2": {"on_each_member's_sign": {"agree": 2, "disagree": 0}, "on_each_pair's_order": {"agree": 1, "disagree": 0}, "mean_difference": 0.77, "mean_absolute_difference_as_percent_of_the_mean_size": 12.9, "mean_absolute_difference_in_changes_between_members_as_percent_of_their_mean_size": 27.5}, "optB88-vdW against rev-vdW-DF2": {"on_each_member's_sign": {"agree": 2, "disagree": 0}, "on_each_pair's_order": {"agree": 1, "disagree": 0}, "mean_difference": -0.075, "mean_absolute_difference_as_percent_of_the_mean_size": 1.3, "mean_absolute_difference_in_changes_between_members_as_percent_of_their_mean_size": 5.9}, "RPBE against rev-vdW-DF2": {"on_each_member's_sign": {"agree": 2, "disagree": 0}, "on_each_pair's_order": {"agree": 1, "disagree": 0}, "mean_difference": 3.82, "mean_absolute_difference_as_percent_of_the_mean_size": 64.1, "mean_absolute_difference_in_changes_between_members_as_percent_of_their_mean_size": 11.8}}}]}